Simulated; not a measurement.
{"formula": "LaMgFe2Al7", "space_group": "Pbam", "property": "magnetic moments under pressure", "method": {"name": "r²SCAN, from cells of slightly less and more volume with the shape and atoms relaxed, at 0 K", "program": "dft", "known_error": "In our tests of r²SCAN on three strongly magnetic metals, the net moment's fall with pressure was within 12% of the measured one in two of them, but three times too small in YFe₂, and in 29 crystals whose d ln m/d ln V was 1 or more, another meta-GGA found no magnetic order in half, and typically differed by a factor of two in the rest."}, "notes": ["The remaining notes are on the crystal's structure and ground state.", "r²SCAN puts the magnetic metals Cr, Fe and Co too low in energy beside many of their compounds, so one that has been made can seem unstable, most of all where that element is among its competing phases.", "r²SCAN can give a metal moments that are too large, or that the real one lacks, and can choose the wrong order."], "structure": {"cell": {"a": 12.929, "b": 14.544, "c": 4.029}, "sites": [["La", "4g", 0.163, 0.1812, 0], ["Mg", "4g", 0.171, 0.4512, 0], ["Fe", "4g", 0.0319, 0.5886, 0], ["Fe", "4g", 0.1366, 0.8971, 0], ["Al", "2a", 0, 0, 0], ["Al", "2d", 0, 0.5, 0.5], ["Al", "4g", 0.0889, 0.7429, 0], ["Al", "4h", 0.0215, 0.866, 0.5], ["Al", "4h", 0.0496, 0.3229, 0.5], ["Al", "4h", 0.1549, 0.619, 0.5], ["Al", "4h", 0.1621, 0.0038, 0.5], ["Al", "4h", 0.2242, 0.8245, 0.5]], "relaxed_in": "r²SCAN", "starting_structure": "a calculated one from the Materials Project"}, "values": {"log_moment_slope_with_log_volume": 2.26, "hydrostatic_bulk_modulus_GPa": 86.5}, "ground_state": {"method": "r²SCAN", "program": "dft", "energy_above_hull_meV_per_atom": 10, "magnetic_order": "antiferromagnetic"}, "notes_on_the_results": {"notes": ["With 2% less and more volume (steps of 0.02 in ln V), and the shape and atoms relaxed, in the same magnetic order, the pressure changes by +1.81 and −1.65 GPa, which is a bulk modulus of 86.5 GPa. Each 1% of volume changes a by 0.37%, b by 0.31% and c by 0.32%.", "The integral of the spin density's size, which is 0.41 μB per atom, changes by −4.56% when squeezed and by +4.47% when stretched, so d ln m/d ln V is 2.26."]}, "run_times": {"this_property": ["r²SCAN relaxation in a fixed cell, 6 runs (88 atoms, 60 k-points, spin-polarised): from 2.9 min (2 steps) to 4.1 min (4 steps) on 16 vCPUs (AMD EPYC), summing to 21 min."]}}